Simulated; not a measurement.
{"material": "amorphous Si₀.₉Zn₀.₁O₁.₉ on GaN", "family": "amorphous insulators on GaN and silicon carbide", "design": {"channel": "GaN", "host": "Si", "guest": "Zn", "share": 0.1, "nitrogen": 0}, "what": "one periodic stack of amorphous Si₀.₉Zn₀.₁O₁.₉ and GaN(0001), with two interfaces", "formula": "Ga120Zn4H18N120O89Si38", "method": "Quenched from the melt with the learned potential PET-MAD, and partly relaxed in r²SCAN with the channel's inner planes held. The barriers use this stack's line-up, HSE06 edges for the channel, and dielectric-dependent PBE0 edges for the vibrating glass. The channel is two mirrored halves, whose backs are capped with hydrogen and face each other across a gap.", "check_against_measurements": {"summary": "Barriers for holes were compared with 18 photoemission values from three groups, mostly of simple oxides on GaN. A change of insulator within one group's values was 0.63 eV off, against 1.03 eV for predicting no change, but among the metal oxides alone it was hardly better than predicting no change. Barriers for electrons failed the same check (1.6 eV off, no better than no change), and oxynitrides, the interface's own dipole and the other properties are unchecked.", "properties": {"barrier for holes": {"bar": "missed, with an error in a change of 0.63 eV, where 0.5 was allowed and predicting no change gives 1.03", "least_change_taken_as_resolved": "0.65 eV"}}, "failed": {"barrier for electrons": "an error in a change of 1.63 eV, against a bar of 0.50 and 1.60 for predicting no change"}}, "known_limit": "Against 12 measured cases on GaN and SiC, ten of this method's conduction edges were within about 0.8 eV, as often high as low. MgO's was about 3 eV too low, and that of an oxide of Al and Ti 1.5 eV too high. So a change in the barrier for electrons between insulators was no better than predicting none.", "caveats": ["By our own rule, a cell is partly crystallised if its cations' strongest Bragg peak is over half a perfect crystal's. Glassy ones have 0.15 to 0.4 of it, and some lie between.", "The hybrid's gaps of these glasses can miss those of real films by about 2 eV either way. Silica's is 9.9 eV against a measured 8.9 (Afanas'ev and Stesmans, 2000), and MgO's barriers on GaN are 2.3 eV for holes and 0.1 for electrons, against a measured 1.2 and 2.8 (Supardan and colleagues, 2019)."], "against_photoemission": "This very pair wasn't compared. In the check's SiO₂ on GaN, the barrier for holes is within 0.1 eV of the median of 2 series of measurements (whose values span 1.2 eV). This design may miss by another amount.", "quench_ps": 13.8, "partly_crystallised": false, "strongest_bragg_peak_of_the_cations": 0.254, "barriers_ev": {"electrons": 3.421, "holes": 2.328}, "r2scan_gap_at_one_k_point_ev": 2.208, "largest_force_left_ev_angstrom": 0.071, "structure_from_learned_potential": {"lattice_angstrom": [[9.567, 5.524, 0.0], [-9.567, 5.524, 0.0], [0.0, 0.0, 46.762]], "sites_fractional": [["Ga", 0.0017, 0.4924, 0.6025], ["Ga", 0.1627, 0.8229, 0.5972], ["Ga", 0.999, 0.0042, 0.5978], ["Ga", 0.1741, 0.3382, 0.6008], ["Ga", 0.3348, 0.6657, 0.5995], ["Ga", 0.3346, 0.1676, 0.5975], ["Ga", 0.5067, 0.503, 0.5981], ["Ga", 0.6689, 0.834, 0.5991], ["Ga", 0.4906, 0.9955, 0.6], ["Ga", 0.6619, 0.3346, 0.6056], ["Ga", 0.8379, 0.6685, 0.597], ["Ga", 0.8281, 0.1605, 0.5996], ["N", 0.1644, 0.6568, 0.5852], ["N", 0.3274, 0.9954, 0.5849], ["N", 0.1688, 0.171, 0.5862], ["N", 0.3385, 0.5023, 0.5862], ["N", 0.5006, 0.8352, 0.5867], ["N", 0.5039, 0.3353, 0.5859], ["N", 0.6706, 0.6677, 0.5842], ["N", 0.8316, 0.9976, 0.5842], ["N", 0.6598, 0.1667, 0.589], ["N", 0.8342, 0.4952, 0.5888], ["N", 0.004, 0.8375, 0.5854], ["N", 0.0005, 0.3265, 0.5868], ["Ga", 0.1658, 0.6642, 0.5441], ["Ga", 0.3328, 0.9994, 0.5437], ["Ga", 0.167, 0.168, 0.5443], ["Ga", 0.3339, 0.5002, 0.5444], ["Ga", 0.5003, 0.8339, 0.5446], ["Ga", 0.5021, 0.3343, 0.5446], ["Ga", 0.667, 0.6671, 0.5435], ["Ga", 0.8328, 0.9996, 0.5436], ["Ga", 0.6655, 0.1675, 0.5458], ["Ga", 0.8333, 0.4977, 0.5458], ["Ga", 0.0006, 0.8342, 0.5437], ["Ga", 0.0003, 0.3325, 0.5451], ["N", 0.0, 0.5, 0.5308], ["N", 0.1667, 0.8333, 0.5308], ["N", 0.0, 0.0, 0.5308], ["N", 0.1667, 0.3333, 0.5308], ["N", 0.3333, 0.6667, 0.5308], ["N", 0.3333, 0.1667, 0.5308], ["N", 0.5, 0.5, 0.5308], ["N", 0.6667, 0.8333, 0.5308], ["N", 0.5, 0.0, 0.5308], ["N", 0.6667, 0.3333, 0.5308], ["N", 0.8333, 0.6667, 0.5308], ["N", 0.8333, 0.1667, 0.5308], ["Ga", 0.0, 0.5, 0.4889], ["Ga", 0.1667, 0.8333, 0.4889], ["Ga", 0.0, 0.0, 0.4889], ["Ga", 0.1667, 0.3333, 0.4889], ["Ga", 0.3333, 0.6667, 0.4889], ["Ga", 0.3333, 0.1667, 0.4889], ["Ga", 0.5, 0.5, 0.4889], ["Ga", 0.6667, 0.8333, 0.4889], ["Ga", 0.5, 0.0, 0.4889], ["Ga", 0.6667, 0.3333, 0.4889], ["Ga", 0.8333, 0.6667, 0.4889], ["Ga", 0.8333, 0.1667, 0.4889], ["N", 0.1667, 0.6667, 0.4752], ["N", 0.3333, 1.0, 0.4752], ["N", 0.1667, 0.1667, 0.4752], ["N", 0.3333, 0.5, 0.4752], ["N", 0.5, 0.8333, 0.4752], ["N", 0.5, 0.3333, 0.4752], ["N", 0.6667, 0.6667, 0.4752], ["N", 0.8333, 1.0, 0.4752], ["N", 0.6667, 0.1667, 0.4752], ["N", 0.8333, 0.5, 0.4752], ["N", 0.0, 0.8333, 0.4752], ["N", 1.0, 0.3333, 0.4752], ["Ga", 0.1667, 0.6667, 0.4334], ["Ga", 0.3333, 1.0, 0.4334], ["Ga", 0.1667, 0.1667, 0.4334], ["Ga", 0.3333, 0.5, 0.4334], ["Ga", 0.5, 0.8333, 0.4334], ["Ga", 0.5, 0.3333, 0.4334], ["Ga", 0.6667, 0.6667, 0.4334], ["Ga", 0.8333, 1.0, 0.4334], ["Ga", 0.6667, 0.1667, 0.4334], ["Ga", 0.8333, 0.5, 0.4334], ["Ga", 0.0, 0.8333, 0.4334], ["Ga", 1.0, 0.3333, 0.4334], ["N", 0.0, 0.5, 0.4197], ["N", 0.1667, 0.8333, 0.4197], ["N", 0.0, 0.0, 0.4197], ["N", 0.1667, 0.3333, 0.4197], ["N", 0.3333, 0.6667, 0.4197], ["N", 0.3333, 0.1667, 0.4197], ["N", 0.5, 0.5, 0.4197], ["N", 0.6667, 0.8333, 0.4197], ["N", 0.5, 0.0, 0.4197], ["N", 0.6667, 0.3333, 0.4197], ["N", 0.8333, 0.6667, 0.4197], ["N", 0.8333, 0.1667, 0.4197], ["Ga", 0.0, 0.5, 0.3778], ["Ga", 0.1667, 0.8333, 0.3778], ["Ga", 0.0, 0.0, 0.3778], ["Ga", 0.1667, 0.3333, 0.3778], ["Ga", 0.3333, 0.6667, 0.3778], ["Ga", 0.3333, 0.1667, 0.3778], ["Ga", 0.5, 0.5, 0.3778], ["Ga", 0.6667, 0.8333, 0.3778], ["Ga", 0.5, 0.0, 0.3778], ["Ga", 0.6667, 0.3333, 0.3778], ["Ga", 0.8333, 0.6667, 0.3778], ["Ga", 0.8333, 0.1667, 0.3778], ["N", 0.1667, 0.6667, 0.3642], ["N", 0.3333, 1.0, 0.3642], ["N", 0.1667, 0.1667, 0.3642], ["N", 0.3333, 0.5, 0.3642], ["N", 0.5, 0.8333, 0.3642], ["N", 0.5, 0.3333, 0.3642], ["N", 0.6667, 0.6667, 0.3642], ["N", 0.8333, 1.0, 0.3642], ["N", 0.6667, 0.1667, 0.3642], ["N", 0.8333, 0.5, 0.3642], ["N", 0.0, 0.8333, 0.3642], ["N", 1.0, 0.3333, 0.3642], ["H", 0.3333, 1.0, 0.3423], ["H", 0.1667, 0.1667, 0.3423], ["H", 0.3333, 0.5, 0.3423], ["H", 0.5, 0.8333, 0.3423], ["H", 0.6667, 0.6667, 0.3423], ["H", 0.6667, 0.1667, 0.3423], ["H", 0.8333, 0.5, 0.3423], ["H", 0.0, 0.8333, 0.3423], ["H", 1.0, 0.3333, 0.3423], ["Ga", 0.0092, 0.5062, 0.0002], ["Ga", 0.1755, 0.8365, 0.9983], ["Ga", 0.9997, 0.0155, 0.0003], ["Ga", 0.1745, 0.3401, 0.9983], ["Ga", 0.3473, 0.6839, 0.9962], ["Ga", 0.336, 0.1607, 0.9957], ["Ga", 0.5026, 0.5003, 0.0058], ["Ga", 0.6694, 0.8368, 0.0054], ["Ga", 0.5081, 0.0061, 0.002], ["Ga", 0.6759, 0.336, 0.0016], ["Ga", 0.8371, 0.6647, 0.9991], ["Ga", 0.8445, 0.1627, 0.001], ["N", 0.1774, 0.6726, 0.0132], ["N", 0.3391, 0.0038, 0.0141], ["N", 0.1753, 0.1719, 0.0121], ["N", 0.339, 0.5091, 0.0119], ["N", 0.5038, 0.8375, 0.0164], ["N", 0.4999, 0.3306, 0.0126], ["N", 0.671, 0.6662, 0.0141], ["N", 0.8357, 0.9989, 0.0178], ["N", 0.6805, 0.1726, 0.0143], ["N", 0.8416, 0.5058, 0.0146], ["N", 0.0026, 0.8407, 0.01], ["N", 0.0068, 0.3374, 0.0133], ["Ga", 0.1691, 0.6682, 0.0547], ["Ga", 0.3338, 0.0006, 0.0552], ["Ga", 0.1687, 0.1676, 0.0545], ["Ga", 0.3322, 0.5019, 0.0551], ["Ga", 0.4987, 0.8331, 0.0566], ["Ga", 0.4989, 0.3304, 0.0555], ["Ga", 0.6685, 0.6672, 0.0565], ["Ga", 0.8344, 0.0009, 0.0578], ["Ga", 0.6688, 0.1668, 0.0557], ["Ga", 0.8351, 0.501, 0.0557], ["Ga", 0.0009, 0.8347, 0.0541], ["Ga", 0.0007, 0.3341, 0.0551], ["N", 0.0, 0.5, 0.0692], ["N", 0.1667, 0.8333, 0.0692], ["N", 0.0, 0.0, 0.0692], ["N", 0.1667, 0.3333, 0.0692], ["N", 0.3333, 0.6667, 0.0692], ["N", 0.3333, 0.1667, 0.0692], ["N", 0.5, 0.5, 0.0692], ["N", 0.6667, 0.8333, 0.0692], ["N", 0.5, 0.0, 0.0692], ["N", 0.6667, 0.3333, 0.0692], ["N", 0.8333, 0.6667, 0.0692], ["N", 0.8333, 0.1667, 0.0692], ["Ga", 0.0, 0.5, 0.1111], ["Ga", 0.1667, 0.8333, 0.1111], ["Ga", 0.0, 0.0, 0.1111], ["Ga", 0.1667, 0.3333, 0.1111], ["Ga", 0.3333, 0.6667, 0.1111], ["Ga", 0.3333, 0.1667, 0.1111], ["Ga", 0.5, 0.5, 0.1111], ["Ga", 0.6667, 0.8333, 0.1111], ["Ga", 0.5, 0.0, 0.1111], ["Ga", 0.6667, 0.3333, 0.1111], ["Ga", 0.8333, 0.6667, 0.1111], ["Ga", 0.8333, 0.1667, 0.1111], ["N", 0.1667, 0.6667, 0.1248], ["N", 0.3333, 1.0, 0.1248], ["N", 0.1667, 0.1667, 0.1248], ["N", 0.3333, 0.5, 0.1248], ["N", 0.5, 0.8333, 0.1248], ["N", 0.5, 0.3333, 0.1248], ["N", 0.6667, 0.6667, 0.1248], ["N", 0.8333, 1.0, 0.1248], ["N", 0.6667, 0.1667, 0.1248], ["N", 0.8333, 0.5, 0.1248], ["N", 0.0, 0.8333, 0.1248], ["N", 1.0, 0.3333, 0.1248], ["Ga", 0.1667, 0.6667, 0.1666], ["Ga", 0.3333, 1.0, 0.1666], ["Ga", 0.1667, 0.1667, 0.1666], ["Ga", 0.3333, 0.5, 0.1666], ["Ga", 0.5, 0.8333, 0.1666], ["Ga", 0.5, 0.3333, 0.1666], ["Ga", 0.6667, 0.6667, 0.1666], ["Ga", 0.8333, 1.0, 0.1666], ["Ga", 0.6667, 0.1667, 0.1666], ["Ga", 0.8333, 0.5, 0.1666], ["Ga", 0.0, 0.8333, 0.1666], ["Ga", 1.0, 0.3333, 0.1666], ["N", 0.0, 0.5, 0.1803], ["N", 0.1667, 0.8333, 0.1803], ["N", 0.0, 0.0, 0.1803], ["N", 0.1667, 0.3333, 0.1803], ["N", 0.3333, 0.6667, 0.1803], ["N", 0.3333, 0.1667, 0.1803], ["N", 0.5, 0.5, 0.1803], ["N", 0.6667, 0.8333, 0.1803], ["N", 0.5, 0.0, 0.1803], ["N", 0.6667, 0.3333, 0.1803], ["N", 0.8333, 0.6667, 0.1803], ["N", 0.8333, 0.1667, 0.1803], ["Ga", 0.0, 0.5, 0.2222], ["Ga", 0.1667, 0.8333, 0.2222], ["Ga", 0.0, 0.0, 0.2222], ["Ga", 0.1667, 0.3333, 0.2222], ["Ga", 0.3333, 0.6667, 0.2222], ["Ga", 0.3333, 0.1667, 0.2222], ["Ga", 0.5, 0.5, 0.2222], ["Ga", 0.6667, 0.8333, 0.2222], ["Ga", 0.5, 0.0, 0.2222], ["Ga", 0.6667, 0.3333, 0.2222], ["Ga", 0.8333, 0.6667, 0.2222], ["Ga", 0.8333, 0.1667, 0.2222], ["N", 0.1667, 0.6667, 0.2359], ["N", 0.3333, 1.0, 0.2359], ["N", 0.1667, 0.1667, 0.2359], ["N", 0.3333, 0.5, 0.2359], ["N", 0.5, 0.8333, 0.2359], ["N", 0.5, 0.3333, 0.2359], ["N", 0.6667, 0.6667, 0.2359], ["N", 0.8333, 1.0, 0.2359], ["N", 0.6667, 0.1667, 0.2359], ["N", 0.8333, 0.5, 0.2359], ["N", 0.0, 0.8333, 0.2359], ["N", 1.0, 0.3333, 0.2359], ["H", 0.3333, 1.0, 0.2577], ["H", 0.1667, 0.1667, 0.2577], ["H", 0.3333, 0.5, 0.2577], ["H", 0.5, 0.8333, 0.2577], ["H", 0.6667, 0.6667, 0.2577], ["H", 0.6667, 0.1667, 0.2577], ["H", 0.8333, 0.5, 0.2577], ["H", 0.0, 0.8333, 0.2577], ["H", 1.0, 0.3333, 0.2577], ["O", 0.3968, 0.0279, 0.7912], ["O", 0.2305, 0.1499, 0.7165], ["Si", 0.744, 0.124, 0.8369], ["Si", 0.4967, 0.5979, 0.8122], ["O", 0.2931, 0.8051, 0.6853], ["O", 0.6867, 0.7849, 0.7231], ["Si", 0.8137, 0.935, 0.7138], ["O", 0.0474, 0.825, 0.8357], ["O", 0.9074, 0.6079, 0.7151], ["O", 0.027, 0.542, 0.9625], ["O", 0.9444, 0.1184, 0.9703], ["O", 0.7115, 0.3544, 0.6998], ["Si", 0.9042, 0.3753, 0.7634], ["Si", 0.4608, 0.05, 0.7589], ["O", 0.0194, 0.5237, 0.8497], ["O", 0.9361, 0.304, 0.9363], ["O", 0.5975, 0.4518, 0.9225], ["O", 0.4824, 0.9542, 0.8821], ["Si", 0.0829, 0.385, 0.6596], ["O", 0.3285, 0.3253, 0.8481], ["Si", 0.6288, 0.968, 0.888], ["Si", 0.3508, 0.0619, 0.6569], ["O", 0.7873, 0.0597, 0.7241], ["O", 0.0992, 0.0229, 0.8768], ["Si", 0.9757, 0.4667, 0.9323], ["O", 0.3241, 0.1202, 0.9572], ["Si", 0.3359, 0.4621, 0.863], ["O", 0.6495, 0.3464, 0.6449], ["O", 0.5474, 0.4819, 0.8159], ["O", 0.6778, 0.3498, 0.9637], ["Zn", 0.3857, 0.4825, 0.6651], ["O", 0.7678, 0.9455, 0.7711], ["Si", 0.947, 0.7309, 0.809], ["Si", 0.1202, 0.0102, 0.733], ["O", 0.6916, 0.6384, 0.8807], ["O", 0.1994, 0.9742, 0.6702], ["O", 0.8415, 0.7046, 0.6359], ["O", 0.0858, 0.077, 0.821], ["O", 0.8671, 0.219, 0.7712], ["Si", 0.5604, 0.8835, 0.9516], ["O", 0.1506, 0.8825, 0.7251], ["O", 0.0013, 0.4394, 0.6399], ["Si", 0.4493, 0.0678, 0.8245], ["O", 0.417, 0.5928, 0.8414], ["O", 0.0427, 0.1601, 0.9159], ["O", 0.7939, 0.0975, 0.6362], ["O", 0.9856, 0.4637, 0.7917], ["Si", 0.3938, 0.2597, 0.7241], ["Si", 0.756, 0.0725, 0.7574], ["O", 0.4872, 0.1249, 0.6776], ["O", 0.205, 0.8438, 0.9602], ["O", 0.389, 0.914, 0.7381], ["O", 0.2792, 0.9529, 0.9073], ["O", 0.999, 0.2244, 0.6708], ["O", 0.0809, 0.9589, 0.9339], ["O", 0.6501, 0.5286, 0.7296], ["O", 0.4156, 0.7404, 0.9597], ["O", 0.3267, 0.6824, 0.6388], ["Si", 0.1352, 0.5667, 0.8744], ["O", 0.6351, 0.8383, 0.8734], ["O", 0.0467, 0.7469, 0.7832], ["O", 0.2144, 0.3885, 0.6409], ["O", 0.551, 0.0138, 0.9648], ["Si", 0.7629, 0.4752, 0.7244], ["O", 0.2456, 0.4803, 0.7393], ["O", 0.1627, 0.2866, 0.7796], ["O", 0.0869, 0.5387, 0.9071], ["O", 0.5815, 0.0447, 0.8271], ["Si", 0.6157, 0.629, 0.7093], ["Si", 0.7584, 0.8048, 0.8777], ["O", 0.9917, 0.0173, 0.6373], ["O", 0.4581, 0.1755, 0.7412], ["O", 0.7779, 0.4055, 0.7548], ["Si", 0.3213, 0.9015, 0.8781], ["O", 0.1356, 0.04, 0.7671], ["O", 0.2384, 0.7345, 0.8727], ["O", 0.7918, 0.6314, 0.9597], ["O", 0.132, 0.7612, 0.6361], ["O", 0.3241, 0.9787, 0.8476], ["O", 0.8152, 0.2901, 0.8293], ["O", 0.5442, 0.5314, 0.6374], ["O", 0.9887, 0.4083, 0.7336], ["O", 0.8594, 0.8857, 0.9063], ["O", 0.8535, 0.5654, 0.819], ["O", 0.1764, 0.6662, 0.7296], ["O", 0.7111, 0.6531, 0.6808], ["Si", 0.1733, 0.1539, 0.7922], ["O", 0.8442, 0.4805, 0.921], ["Si", 0.0341, 0.9573, 0.8457], ["Zn", 0.0221, 0.8569, 0.6536], ["O", 0.5841, 0.6818, 0.9266], ["Si", 0.2584, 0.8247, 0.7179], ["Si", 0.4366, 0.3214, 0.8248], ["O", 0.6913, 0.8719, 0.9671], ["Si", 0.2356, 0.9728, 0.94], ["O", 0.3382, 0.2292, 0.7987], ["Si", 0.1416, 0.509, 0.7213], ["Si", 0.7662, 0.888, 0.803], ["Si", 0.6883, 0.6763, 0.6481], ["Si", 0.0269, 0.0124, 0.9076], ["O", 0.8299, 0.9533, 0.6796], ["O", 0.3915, 0.9492, 0.6382], ["O", 0.8659, 0.8822, 0.8521], ["O", 0.3921, 0.3666, 0.7471], ["Si", 0.5675, 0.5622, 0.9059], ["O", 0.1787, 0.3448, 0.9592], ["O", 0.3598, 0.1792, 0.6357], ["O", 0.6137, 0.0727, 0.7625], ["O", 0.192, 0.4583, 0.8687], ["O", 0.4143, 0.4788, 0.8925], ["O", 0.803, 0.0312, 0.8212], ["Zn", 0.9982, 0.6946, 0.7474], ["Si", 0.279, 0.7869, 0.6511], ["Si", 0.0312, 0.2359, 0.9447], ["O", 0.6635, 0.8002, 0.6373], ["O", 0.6115, 0.7591, 0.8091], ["Si", 0.7271, 0.4763, 0.9421], ["O", 0.8586, 0.8101, 0.8004], ["O", 0.4691, 0.3289, 0.693], ["Si", 0.8996, 0.0733, 0.6557], ["O", 0.1515, 0.4851, 0.6875], ["O", 0.6402, 0.9543, 0.9216], ["O", 0.5112, 0.2331, 0.8331], ["O", 0.4598, 0.5768, 0.699], ["O", 0.7493, 0.1076, 0.8717], ["Si", 0.2978, 0.4177, 0.7636], ["Zn", 0.762, 0.7796, 0.9431], ["Si", 0.9152, 0.4582, 0.823], ["O", 0.3908, 0.544, 0.7853], ["O", 0.9612, 0.9526, 0.7244], ["Si", 0.587, 0.2953, 0.6767]]}, "structure_after_r2scan": {"lattice_angstrom": [[9.567, 5.524, 0.0], [-9.567, 5.524, 0.0], [0.0, 0.0, 46.762]], "sites_fractional": [["Ga", 0.9981, 0.4916, 0.6024], ["Ga", 0.1603, 0.8224, 0.5975], ["Ga", 0.9961, 0.0043, 0.5982], ["Ga", 0.1706, 0.3379, 0.601], ["Ga", 0.3318, 0.6654, 0.6], ["Ga", 0.332, 0.1669, 0.5975], ["Ga", 0.5035, 0.502, 0.5983], ["Ga", 0.666, 0.8336, 0.5992], ["Ga", 0.4883, 0.9952, 0.6001], ["Ga", 0.6587, 0.3337, 0.6058], ["Ga", 0.8347, 0.6679, 0.5976], ["Ga", 0.8251, 0.16, 0.5995], ["N", 0.1618, 0.6564, 0.5853], ["N", 0.3252, 0.9948, 0.585], ["N", 0.166, 0.1707, 0.5863], ["N", 0.3356, 0.502, 0.5865], ["N", 0.4977, 0.8347, 0.5868], ["N", 0.5013, 0.3348, 0.586], ["N", 0.6679, 0.667, 0.5843], ["N", 0.829, 0.9971, 0.5842], ["N", 0.6573, 0.1667, 0.5889], ["N", 0.8312, 0.4951, 0.5889], ["N", 0.0011, 0.8371, 0.5859], ["N", 0.9979, 0.3261, 0.5868], ["Ga", 0.1657, 0.6642, 0.5442], ["Ga", 0.3325, 0.9993, 0.5438], ["Ga", 0.1665, 0.168, 0.5445], ["Ga", 0.3335, 0.5002, 0.5446], ["Ga", 0.4999, 0.8338, 0.5448], ["Ga", 0.5019, 0.3343, 0.5447], ["Ga", 0.6668, 0.667, 0.5437], ["Ga", 0.8325, 0.9995, 0.5437], ["Ga", 0.6649, 0.1674, 0.5458], ["Ga", 0.8328, 0.4978, 0.5459], ["Ga", 0.0003, 0.8343, 0.544], ["Ga", 0.0001, 0.3324, 0.5451], ["N", 0.0, 0.5, 0.5308], ["N", 0.1667, 0.8333, 0.5308], ["N", 0.0, 0.0, 0.5308], ["N", 0.1667, 0.3333, 0.5308], ["N", 0.3333, 0.6667, 0.5308], ["N", 0.3333, 0.1667, 0.5308], ["N", 0.5, 0.5, 0.5308], ["N", 0.6667, 0.8333, 0.5308], ["N", 0.5, 0.0, 0.5308], ["N", 0.6667, 0.3333, 0.5308], ["N", 0.8333, 0.6667, 0.5308], ["N", 0.8333, 0.1667, 0.5308], ["Ga", 0.0, 0.5, 0.4889], ["Ga", 0.1667, 0.8333, 0.4889], ["Ga", 0.0, 0.0, 0.4889], ["Ga", 0.1667, 0.3333, 0.4889], ["Ga", 0.3333, 0.6667, 0.4889], ["Ga", 0.3333, 0.1667, 0.4889], ["Ga", 0.5, 0.5, 0.4889], ["Ga", 0.6667, 0.8333, 0.4889], ["Ga", 0.5, 0.0, 0.4889], ["Ga", 0.6667, 0.3333, 0.4889], ["Ga", 0.8333, 0.6667, 0.4889], ["Ga", 0.8333, 0.1667, 0.4889], ["N", 0.1667, 0.6667, 0.4752], ["N", 0.3333, 1.0, 0.4752], ["N", 0.1667, 0.1667, 0.4752], ["N", 0.3333, 0.5, 0.4752], ["N", 0.5, 0.8333, 0.4752], ["N", 0.5, 0.3333, 0.4752], ["N", 0.6667, 0.6667, 0.4752], ["N", 0.8333, 1.0, 0.4752], ["N", 0.6667, 0.1667, 0.4752], ["N", 0.8333, 0.5, 0.4752], ["N", 0.0, 0.8333, 0.4752], ["N", 1.0, 0.3333, 0.4752], ["Ga", 0.1667, 0.6667, 0.4334], ["Ga", 0.3333, 1.0, 0.4334], ["Ga", 0.1667, 0.1667, 0.4334], ["Ga", 0.3333, 0.5, 0.4334], ["Ga", 0.5, 0.8333, 0.4334], ["Ga", 0.5, 0.3333, 0.4334], ["Ga", 0.6667, 0.6667, 0.4334], ["Ga", 0.8333, 1.0, 0.4334], ["Ga", 0.6667, 0.1667, 0.4334], ["Ga", 0.8333, 0.5, 0.4334], ["Ga", 0.0, 0.8333, 0.4334], ["Ga", 1.0, 0.3333, 0.4334], ["N", 0.0, 0.5, 0.4197], ["N", 0.1667, 0.8333, 0.4197], ["N", 0.0, 0.0, 0.4197], ["N", 0.1667, 0.3333, 0.4197], ["N", 0.3333, 0.6667, 0.4197], ["N", 0.3333, 0.1667, 0.4197], ["N", 0.5, 0.5, 0.4197], ["N", 0.6667, 0.8333, 0.4197], ["N", 0.5, 0.0, 0.4197], ["N", 0.6667, 0.3333, 0.4197], ["N", 0.8333, 0.6667, 0.4197], ["N", 0.8333, 0.1667, 0.4197], ["Ga", 0.0, 0.5, 0.3778], ["Ga", 0.1667, 0.8333, 0.3778], ["Ga", 0.0, 0.0, 0.3778], ["Ga", 0.1667, 0.3333, 0.3778], ["Ga", 0.3333, 0.6667, 0.3778], ["Ga", 0.3333, 0.1667, 0.3778], ["Ga", 0.5, 0.5, 0.3778], ["Ga", 0.6667, 0.8333, 0.3778], ["Ga", 0.5, 0.0, 0.3778], ["Ga", 0.6667, 0.3333, 0.3778], ["Ga", 0.8333, 0.6667, 0.3778], ["Ga", 0.8333, 0.1667, 0.3778], ["N", 0.1667, 0.6667, 0.3642], ["N", 0.3333, 1.0, 0.3642], ["N", 0.1667, 0.1667, 0.3642], ["N", 0.3333, 0.5, 0.3642], ["N", 0.5, 0.8333, 0.3642], ["N", 0.5, 0.3333, 0.3642], ["N", 0.6667, 0.6667, 0.3642], ["N", 0.8333, 1.0, 0.3642], ["N", 0.6667, 0.1667, 0.3642], ["N", 0.8333, 0.5, 0.3642], ["N", 0.0, 0.8333, 0.3642], ["N", 1.0, 0.3333, 0.3642], ["H", 0.3333, 1.0, 0.3423], ["H", 0.1667, 0.1667, 0.3423], ["H", 0.3333, 0.5, 0.3423], ["H", 0.5, 0.8333, 0.3423], ["H", 0.6667, 0.6667, 0.3423], ["H", 0.6667, 0.1667, 0.3423], ["H", 0.8333, 0.5, 0.3423], ["H", 0.0, 0.8333, 0.3423], ["H", 1.0, 0.3333, 0.3423], ["Ga", 0.0056, 0.504, 0.0002], ["Ga", 0.1721, 0.8342, 0.998], ["Ga", 0.9958, 0.0127, 0.0002], ["Ga", 0.1705, 0.3373, 0.9979], ["Ga", 0.3441, 0.6809, 0.9965], ["Ga", 0.3318, 0.1578, 0.9957], ["Ga", 0.5002, 0.4986, 0.0057], ["Ga", 0.6668, 0.8347, 0.0055], ["Ga", 0.5052, 0.0033, 0.0017], ["Ga", 0.6721, 0.3332, 0.0015], ["Ga", 0.8331, 0.6613, 0.999], ["Ga", 0.8409, 0.1608, 0.0008], ["N", 0.1742, 0.6706, 0.0131], ["N", 0.3364, 0.0013, 0.0139], ["N", 0.1717, 0.1696, 0.012], ["N", 0.3357, 0.5061, 0.0119], ["N", 0.5012, 0.8351, 0.0164], ["N", 0.4966, 0.3283, 0.0126], ["N", 0.6686, 0.6643, 0.0144], ["N", 0.8331, 0.9976, 0.0177], ["N", 0.6769, 0.1701, 0.0142], ["N", 0.8379, 0.5028, 0.0146], ["N", 0.9991, 0.8379, 0.01], ["N", 0.0037, 0.3354, 0.0132], ["Ga", 0.1686, 0.6679, 0.0546], ["Ga", 0.3334, 0.0002, 0.055], ["Ga", 0.1681, 0.1673, 0.0544], ["Ga", 0.3315, 0.5015, 0.055], ["Ga", 0.4985, 0.8332, 0.0566], ["Ga", 0.4984, 0.3302, 0.0553], ["Ga", 0.6683, 0.6669, 0.0565], ["Ga", 0.8341, 0.0007, 0.0577], ["Ga", 0.6684, 0.1665, 0.0556], ["Ga", 0.8346, 0.5007, 0.0557], ["Ga", 0.0003, 0.8344, 0.054], ["Ga", 0.0003, 0.3338, 0.055], ["N", 0.0, 0.5, 0.0692], ["N", 0.1667, 0.8333, 0.0692], ["N", 0.0, 0.0, 0.0692], ["N", 0.1667, 0.3333, 0.0692], ["N", 0.3333, 0.6667, 0.0692], ["N", 0.3333, 0.1667, 0.0692], ["N", 0.5, 0.5, 0.0692], ["N", 0.6667, 0.8333, 0.0692], ["N", 0.5, 0.0, 0.0692], ["N", 0.6667, 0.3333, 0.0692], ["N", 0.8333, 0.6667, 0.0692], ["N", 0.8333, 0.1667, 0.0692], ["Ga", 0.0, 0.5, 0.1111], ["Ga", 0.1667, 0.8333, 0.1111], ["Ga", 0.0, 0.0, 0.1111], ["Ga", 0.1667, 0.3333, 0.1111], ["Ga", 0.3333, 0.6667, 0.1111], ["Ga", 0.3333, 0.1667, 0.1111], ["Ga", 0.5, 0.5, 0.1111], ["Ga", 0.6667, 0.8333, 0.1111], ["Ga", 0.5, 0.0, 0.1111], ["Ga", 0.6667, 0.3333, 0.1111], ["Ga", 0.8333, 0.6667, 0.1111], ["Ga", 0.8333, 0.1667, 0.1111], ["N", 0.1667, 0.6667, 0.1248], ["N", 0.3333, 1.0, 0.1248], ["N", 0.1667, 0.1667, 0.1248], ["N", 0.3333, 0.5, 0.1248], ["N", 0.5, 0.8333, 0.1248], ["N", 0.5, 0.3333, 0.1248], ["N", 0.6667, 0.6667, 0.1248], ["N", 0.8333, 1.0, 0.1248], ["N", 0.6667, 0.1667, 0.1248], ["N", 0.8333, 0.5, 0.1248], ["N", 0.0, 0.8333, 0.1248], ["N", 1.0, 0.3333, 0.1248], ["Ga", 0.1667, 0.6667, 0.1666], ["Ga", 0.3333, 1.0, 0.1666], ["Ga", 0.1667, 0.1667, 0.1666], ["Ga", 0.3333, 0.5, 0.1666], ["Ga", 0.5, 0.8333, 0.1666], ["Ga", 0.5, 0.3333, 0.1666], ["Ga", 0.6667, 0.6667, 0.1666], ["Ga", 0.8333, 1.0, 0.1666], ["Ga", 0.6667, 0.1667, 0.1666], ["Ga", 0.8333, 0.5, 0.1666], ["Ga", 0.0, 0.8333, 0.1666], ["Ga", 1.0, 0.3333, 0.1666], ["N", 0.0, 0.5, 0.1803], ["N", 0.1667, 0.8333, 0.1803], ["N", 0.0, 0.0, 0.1803], ["N", 0.1667, 0.3333, 0.1803], ["N", 0.3333, 0.6667, 0.1803], ["N", 0.3333, 0.1667, 0.1803], ["N", 0.5, 0.5, 0.1803], ["N", 0.6667, 0.8333, 0.1803], ["N", 0.5, 0.0, 0.1803], ["N", 0.6667, 0.3333, 0.1803], ["N", 0.8333, 0.6667, 0.1803], ["N", 0.8333, 0.1667, 0.1803], ["Ga", 0.0, 0.5, 0.2222], ["Ga", 0.1667, 0.8333, 0.2222], ["Ga", 0.0, 0.0, 0.2222], ["Ga", 0.1667, 0.3333, 0.2222], ["Ga", 0.3333, 0.6667, 0.2222], ["Ga", 0.3333, 0.1667, 0.2222], ["Ga", 0.5, 0.5, 0.2222], ["Ga", 0.6667, 0.8333, 0.2222], ["Ga", 0.5, 0.0, 0.2222], ["Ga", 0.6667, 0.3333, 0.2222], ["Ga", 0.8333, 0.6667, 0.2222], ["Ga", 0.8333, 0.1667, 0.2222], ["N", 0.1667, 0.6667, 0.2359], ["N", 0.3333, 1.0, 0.2359], ["N", 0.1667, 0.1667, 0.2359], ["N", 0.3333, 0.5, 0.2359], ["N", 0.5, 0.8333, 0.2359], ["N", 0.5, 0.3333, 0.2359], ["N", 0.6667, 0.6667, 0.2359], ["N", 0.8333, 1.0, 0.2359], ["N", 0.6667, 0.1667, 0.2359], ["N", 0.8333, 0.5, 0.2359], ["N", 0.0, 0.8333, 0.2359], ["N", 1.0, 0.3333, 0.2359], ["H", 0.3333, 1.0, 0.2577], ["H", 0.1667, 0.1667, 0.2577], ["H", 0.3333, 0.5, 0.2577], ["H", 0.5, 0.8333, 0.2577], ["H", 0.6667, 0.6667, 0.2577], ["H", 0.6667, 0.1667, 0.2577], ["H", 0.8333, 0.5, 0.2577], ["H", 0.0, 0.8333, 0.2577], ["H", 1.0, 0.3333, 0.2577], ["O", 0.3881, 0.0279, 0.7914], ["O", 0.2143, 0.1481, 0.7161], ["Si", 0.7358, 0.1231, 0.8373], ["Si", 0.4832, 0.5955, 0.812], ["O", 0.2858, 0.8049, 0.6857], ["O", 0.6712, 0.7853, 0.7231], ["Si", 0.8011, 0.9345, 0.7141], ["O", 0.0371, 0.8245, 0.8353], ["O", 0.8924, 0.607, 0.7154], ["O", 0.017, 0.5391, 0.9626], ["O", 0.9356, 0.1158, 0.97], ["O", 0.6971, 0.3545, 0.7006], ["Si", 0.8897, 0.3746, 0.764], ["Si", 0.4478, 0.0495, 0.7589], ["O", 0.0095, 0.5269, 0.8502], ["O", 0.9314, 0.3046, 0.9358], ["O", 0.5859, 0.4433, 0.9224], ["O", 0.4756, 0.9563, 0.8839], ["Si", 0.0729, 0.3827, 0.6598], ["O", 0.316, 0.3239, 0.8474], ["Si", 0.6202, 0.9637, 0.8881], ["Si", 0.3432, 0.0599, 0.657], ["O", 0.778, 0.0615, 0.7242], ["O", 0.086, 0.0179, 0.8767], ["Si", 0.9692, 0.4668, 0.932], ["O", 0.3152, 0.117, 0.9572], ["Si", 0.3245, 0.4597, 0.8629], ["O", 0.6399, 0.3421, 0.6451], ["O", 0.5347, 0.48, 0.815], ["O", 0.6705, 0.3421, 0.9635], ["Zn", 0.3765, 0.4803, 0.6652], ["O", 0.7535, 0.9456, 0.7712], ["Si", 0.9352, 0.7296, 0.8088], ["Si", 0.1067, 0.0083, 0.7331], ["O", 0.6774, 0.6302, 0.8805], ["O", 0.1912, 0.9724, 0.67], ["O", 0.8343, 0.701, 0.6367], ["O", 0.0713, 0.0752, 0.821], ["O", 0.8541, 0.2186, 0.7717], ["Si", 0.5548, 0.876, 0.9515], ["O", 0.1383, 0.8817, 0.7248], ["O", 0.9928, 0.4374, 0.6397], ["Si", 0.4412, 0.0691, 0.8246], ["O", 0.4087, 0.5917, 0.8418], ["O", 0.0275, 0.1526, 0.9156], ["O", 0.7876, 0.096, 0.6359], ["O", 0.973, 0.4623, 0.7922], ["Si", 0.3779, 0.2572, 0.7239], ["Si", 0.7438, 0.0735, 0.7573], ["O", 0.4778, 0.1233, 0.6781], ["O", 0.1966, 0.8416, 0.9599], ["O", 0.3746, 0.9108, 0.7389], ["O", 0.268, 0.951, 0.907], ["O", 0.9901, 0.2224, 0.671], ["O", 0.0706, 0.9563, 0.9341], ["O", 0.636, 0.5289, 0.7301], ["O", 0.4091, 0.7343, 0.9599], ["O", 0.3219, 0.6821, 0.6392], ["Si", 0.1274, 0.5683, 0.8743], ["O", 0.6216, 0.8316, 0.8735], ["O", 0.0358, 0.7454, 0.7832], ["O", 0.2056, 0.3873, 0.6413], ["O", 0.5465, 0.0068, 0.9647], ["Si", 0.7486, 0.4749, 0.7251], ["O", 0.2303, 0.4788, 0.7394], ["O", 0.1474, 0.2828, 0.7795], ["O", 0.082, 0.5442, 0.9073], ["O", 0.5731, 0.0462, 0.8279], ["Si", 0.6028, 0.6291, 0.7096], ["Si", 0.7446, 0.7969, 0.8775], ["O", 0.9833, 0.0146, 0.6377], ["O", 0.4413, 0.1722, 0.7408], ["O", 0.7636, 0.4054, 0.7555], ["Si", 0.315, 0.9019, 0.8781], ["O", 0.1228, 0.0372, 0.7671], ["O", 0.2342, 0.7353, 0.8723], ["O", 0.7795, 0.6218, 0.96], ["O", 0.127, 0.76, 0.6363], ["O", 0.318, 0.9798, 0.8479], ["O", 0.8076, 0.2901, 0.8305], ["O", 0.5368, 0.5302, 0.6376], ["O", 0.9733, 0.4072, 0.7341], ["O", 0.8478, 0.8757, 0.9061], ["O", 0.8418, 0.565, 0.8194], ["O", 0.1606, 0.6642, 0.7293], ["O", 0.6995, 0.6537, 0.6814], ["Si", 0.1595, 0.1513, 0.7922], ["O", 0.8353, 0.4764, 0.9208], ["Si", 0.0201, 0.9542, 0.8454], ["Zn", 0.0141, 0.853, 0.6539], ["O", 0.5719, 0.6719, 0.9268], ["Si", 0.2463, 0.8231, 0.7182], ["Si", 0.4244, 0.3201, 0.8242], ["O", 0.6851, 0.8631, 0.9671], ["Si", 0.2259, 0.9705, 0.9397], ["O", 0.3244, 0.2257, 0.7985], ["Si", 0.1257, 0.5066, 0.7216], ["Si", 0.7529, 0.8856, 0.8027], ["Si", 0.6807, 0.6748, 0.6485], ["Si", 0.0139, 0.0056, 0.9074], ["O", 0.8192, 0.9525, 0.6799], ["O", 0.3862, 0.9485, 0.6385], ["O", 0.852, 0.8752, 0.852], ["O", 0.376, 0.3643, 0.7467], ["Si", 0.5546, 0.553, 0.9057], ["O", 0.1703, 0.3389, 0.9588], ["O", 0.352, 0.1765, 0.6357], ["O", 0.6028, 0.0769, 0.7613], ["O", 0.1813, 0.4576, 0.8688], ["O", 0.401, 0.4708, 0.8926], ["O", 0.7916, 0.0279, 0.8215], ["Zn", 0.9855, 0.696, 0.7473], ["Si", 0.2738, 0.7864, 0.6515], ["Si", 0.022, 0.232, 0.9443], ["O", 0.6588, 0.7996, 0.6372], ["O", 0.5984, 0.7562, 0.8084], ["Si", 0.7163, 0.4679, 0.9418], ["O", 0.8468, 0.8091, 0.8], ["O", 0.4547, 0.3259, 0.6927], ["Si", 0.8912, 0.071, 0.6559], ["O", 0.1366, 0.4825, 0.6877], ["O", 0.6352, 0.9461, 0.9216], ["O", 0.5009, 0.234, 0.8328], ["O", 0.4467, 0.5743, 0.6991], ["O", 0.742, 0.1028, 0.8721], ["Si", 0.2818, 0.4146, 0.7636], ["Zn", 0.7524, 0.7694, 0.9425], ["Si", 0.9045, 0.4583, 0.8236], ["O", 0.3736, 0.5398, 0.7857], ["O", 0.9465, 0.948, 0.725], ["Si", 0.5754, 0.2938, 0.6769]]}, "definitions": "The barrier for holes is the channel's valence edge less the insulator's, and that for electrons is the insulator's conduction edge less the channel's. By our own rule, the glass's valence edge passes over one filled level for every 20 anions, which in oxides usually puts it 0.2 to 0.7 eV under the highest, and with nitrogen can put it further. Its conduction edge passes over up to as many empty levels that are spread over fewer than ten atoms.", "run_times": ["r²SCAN and HSE06 on the channel's crystal (4 atoms): 11 s on 16 vCPUs (Intel Xeon).", "melt, quench and vibrations of the glass with PET-MAD, 6 runs (116 atoms): 1,247 to 2,965 s each on 4 vCPUs (AMD EPYC, Intel Xeon).", "r²SCAN relaxation of the glass in the DFT code, 6 runs (116 atoms): 167 to 259 s each on 16 vCPUs (AMD EPYC, Intel Xeon).", "levels of the glass in the DFT code, once with HSE06 and twice with dielectric-dependent PBE0, 6 runs (116 atoms): 216 to 389 s each on 16 vCPUs (AMD EPYC, Intel Xeon).", "melt and quench of the insulator on the channel with PET-MAD, 10 runs (299 atoms): 785 to 2,115 s each on 16 vCPUs (AMD EPYC, Intel Xeon).", "r²SCAN relaxation of the stack in the DFT code, 10 runs (389 atoms): 312 to 669 s each on 16 vCPUs (AMD EPYC, Intel Xeon)."]}